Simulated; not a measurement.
{"fragment": "CH3", "formula": "CH3", "covered_by": "acac*, 2 in the cell, or 1.3 a nm²", "abbreviations": {"acac": "acetylacetonate, C5H7O2"}, "face": "Rh(111)", "about": "Part of a network of reactions for the thermal atomic layer deposition of Rh on itself. The slab was cut from the crystal at rev-vdW-DF2's lattice (a = 3.811 Å), and is 6.6 Å thick, with its lowest 50% of atoms held. In rev-vdW-DF2's tests of this slab with Cl, CO and an adatom, a finer k-mesh than the energies' moved an energy of adsorption by up to 0.01 eV (0.6%), a wider cell (where the site was the same) by 0.04 eV (2.1%), and more held layers by 0.06 eV (3.0%), where the percentages are of those energies' mean size. The clean slab has no moment in rev-vdW-DF2, but r²SCAN+rVV10 has a magnetic state that is 3 meV an atom lower, which isn't used.", "method": "Plane-wave PAW DFT in our DFT code. rev-vdW-DF2 made the structures and vibrations, from starts that learned potentials proposed, and r²SCAN+rVV10, optB88-vdW and RPBE are single points on those structures. optB88-vdW is close kin to rev-vdW-DF2, so their agreement shows little. RPBE has no dispersion, so it binds large fragments too weakly, to the slab and to each other. A star marks what is adsorbed. Energies are electronic, with no zero-point energy unless they say so. PET-MAD ran with D3 dispersion. The slab is Rh100, with its lowest 50 atoms held, in a cell of 1.57 nm² by 25 Å, with a dipole correction. Its k-mesh is 2×2 shifted for structures and 3×3 for energies, which are extrapolated from a Gaussian smearing of 0.2 eV. Each energy had a search for lower electronic states. rev-vdW-DF2's also tested for a magnet, and the other methods have spin only where it found one. In a bond or a structure the slab's atoms are marked (s) and the layer's (l), and z is from the slab's highest atom under the layer alone. Atoms count as bonded within 1.22 times the sum of their covalent radii plus 0.1 Å, and hollows of different stacking aren't told apart. Wavenumbers are with the slab held still, so by the reduced mass the stretch of a bond to one of its atoms is too low, by up to about half where that atom is much the lighter. The layer is held still too, so the stretch of a heavy atom's bond to one of its light atoms can be several times too low. The layer's copies are spectators, and whatever the equation names is added to them. Every structure has that same count, which stay whole on the slab but are arranged anew, and its energy is taken against the layer alone, as its own search arranged it, which needn't be the lowest way. What is added can squeeze the spectators into the rest of a small cell, which can cost more than on a wide face at this coverage. Only a metal atom that is added, bare or in a complex, may bond to spectators, and not if one of its ligands is their like. Any other bond to one counts as another species, and so as another step. Whether such a layer would form, or last at a process's temperature, isn't tested here.", "the_layer_alone_in_rev-vdW-DF2": {"copies_by_their_bonds": {"C to 1 Rh (×3); O to 1 Rh; O to 2 Rh": 2}}, "known_errors": ["Against 9 binding energies of H, O and small molecules on Ru, Rh and Ir, derived from measurements, the mean absolute error was 0.33 eV (29% of the mean size) in rev-vdW-DF2, 0.49 (43%) in r²SCAN+rVV10, 0.33 (29%) in optB88-vdW and 0.29 (25%) in RPBE. In rev-vdW-DF2, all of them were too strong. RPBE's error is mostly that of NH₃ and two alkanes, which it binds too weakly or not at all. In rev-vdW-DF2, 7 differences between them of over 0.2 eV (0.61 on average) were 25% off, and 100% had the right sign. So rev-vdW-DF2 missed our pass mark (0.2 eV and 25%, with differences under 50% off and 85% right in sign). Trends between faces are barely tested. No measured case had a halogen, a precursor or a large ligand, or was on Mo or a compound.", "That check is of clean faces. Among spectators only two values were checked, water's binding among O on Ru and CO's barrier to burning among O on Rh (with 0.44 of a layer, against the measured 0.5), and the mean absolute error was 0.18 eV (20% of the mean size) in rev-vdW-DF2, 0.33 (37%) in r²SCAN+rVV10, 0.18 (21%) in optB88-vdW and 0.27 (30%) in RPBE. These are too few for a pass.", "A lower arrangement may exist. A fragment that is no step's reactant has seldom had such a start.", "Of 161 random states and tops on covered faces, a search twice as long from another seed found one lower by over 0.1 eV for 29 (18%), by 1.12 eV at most, and only a higher one for 25. It found one for 1 of the 2 that had none.", "In 14 random cases with no spin in the narrower cells, VASP's r²SCAN+rVV10 gave the saddles' heights over their two ends within 0.008 eV of this program's on average (1.0% of their mean size), and 0.04 eV at worst."], "search": "The learned potential PET-MAD relaxed 56 starts, and then 32 changes to the lowest. Some were set aside, as a spectator broke up (1 start). Another learned potential relaxed the lowest again. DFT relaxed 4 of the proposed structures.", "reaction": "CH3(g) → CH3*", "its_energy_eV": {"covered": {"rev-vdW-DF2": -2.07, "r²SCAN+rVV10": -2.05, "optB88-vdW": -1.95, "RPBE": -1.33, "range": "0.74 eV, 40% of their mean size (0.12 eV without RPBE)", "signs": "agree"}, "clean": {"rev-vdW-DF2": -2.13, "r²SCAN+rVV10": -2.13, "optB88-vdW": -1.99, "RPBE": -1.41}}, "rise_from_the_clean_face_eV": {"rev-vdW-DF2": 0.06, "r²SCAN+rVV10": 0.08, "optB88-vdW": 0.04, "RPBE": 0.08, "range": "0.04 eV, of values near zero (0.04 eV without RPBE)", "signs": "agree"}, "in_rev-vdW-DF2": {"bonded": "C to 3 Rh", "bonded_on_the_clean_face": "C to 3 Rh", "bonds_to_the_slab_Å": {"C1–Rh(s)": [2.26, 2.26, 2.28]}, "own_bonds_Å": {"C1–H2": 1.12, "C1–H3": 1.12, "C1–H4": 1.12}, "bader_charge_e": -0.19, "bader_charges_e": {"C1": -0.33, "H2": 0.04, "H3": 0.04, "H4": 0.06}, "work_function_eV": {"the_layer_alone": 4.63, "with_it": 4.49}, "wavenumbers_cm-1": "163 183 324 402 459 467 1157 1269 1280 2693 2743 2773", "to_the_nearest_spectators_Å": ["H4–O(l) 2.94", "H2–H(l) 3.06"], "structure_Å": "C1 0.00 0.00 1.51; H2 0.90 -0.53 1.92; H3 -0.01 1.02 1.96; H4 -0.89 -0.55 1.92; Rh(s) -1.35 -0.71 -0.16; Rh(s) 1.35 -0.75 -0.14; Rh(s) 0.01 1.59 -0.14; O(l) -1.47 -3.40 1.54; H(l) 3.91 -0.41 2.48"}, "notes": ["Some of the clean face's values are from a cell of another width."], "run_times": ["a search for a fragment's layers with the learned potential PET-MAD (226 atoms): 5,466 s on 16 vCPUs (AMD EPYC).", "anneals by molecular dynamics, and relaxations with a learned potential, and not DFT (128 atoms): 128 s on one shared H100.", "relaxations with a learned potential, and not DFT, 2 runs (128 to 132 atoms): 2 s each on one shared H100.", "rev-vdW-DF2 relaxation of a slab in our DFT code, 8 runs (128 to 132 atoms): 183 to 343 s each on 16 vCPUs (AMD EPYC).", "rev-vdW-DF2 single point on a slab in our DFT code, with a search for lower electronic states, 4 runs (128 to 132 atoms): 55 to 1,426 s each on 16 vCPUs (AMD EPYC).", "a search for a fragment's poses with the learned potential PET-MAD (104 atoms): 111 s on 16 vCPUs (AMD EPYC).", "a search for a fragment's poses among spectators with the learned potential PET-MAD (132 atoms): 308 s on 16 vCPUs (AMD EPYC).", "r²SCAN+rVV10 single point on a slab in our DFT code, with a search for lower electronic states, 2 runs (128 to 132 atoms): 434 to 581 s each on 16 vCPUs (AMD EPYC).", "optB88-vdW single point on a slab in our DFT code, with a search for lower electronic states, 2 runs (128 to 132 atoms): 114 to 181 s each on 16 vCPUs (AMD EPYC).", "RPBE single point on a slab in our DFT code, with a search for lower electronic states, 2 runs (128 to 132 atoms): 96 to 110 s each on 16 vCPUs (AMD EPYC).", "a run of our DFT code that needed more memory (132 atoms): 1,335 s on 16 vCPUs (AMD EPYC).", "rev-vdW-DF2 single point on a slab in our DFT code, with a search for lower electronic states (132 atoms): 536 s on 32 vCPUs (AMD EPYC).", "rev-vdW-DF2 force constants of an adsorbate by finite differences in our DFT code (132 atoms): 1,141 s on 16 vCPUs (AMD EPYC)."]}